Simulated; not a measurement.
{"formula": "YFe6Ge6", "space_group": "P6/mmm", "property": "magnetic ground state among collinear orders", "method": {"name": "r²SCAN", "program": "dft", "known_error": "On metals of V to Ni other than oxides and halides in our tests, it told rightly whether a magnet has a net moment or is an antiferromagnet in 82 of 96, made strong magnets' net moments 14% too large on average, and gave moments to 13 of 22 that have no magnetic order. Its competing phases and elements may have used any of our builds. Put on one zero, their energies agreed within 0.13 meV per atom in nine of ten, but about one magnetic run in fifty ended in another state."}, "notes": ["The moments are spins alone, and a site's is that within a sphere whose radius is about 0.4 of its atom's shortest bond.", "A label such as Ge3 counts that element's sites, in the structure's order.", "r²SCAN puts the magnetic metals Cr, Fe and Co too low in energy beside many of their compounds, so one that has been made can seem unstable, most of all where that element is among its competing phases.", "Plain r²SCAN's moments in the antiferromagnetic metals that we tested were about right where the measured ones are large, but 1 to 2 μB too high where those are about 2 μB or less. Plain r²SCAN also gives moments, small or large, to many metals that have no magnetic order."], "caution": "Some of these results are doubtful; see the notes after them.", "structure": {"cell": {"a": 5.128, "c": 8.162}, "sites": [["Y", "1a", 0, 0, 0], ["Fe", "6i", 0.5, 0, 0.2506], ["Ge", "2c", "1/3", "2/3", 0], ["Ge", "2d", "1/3", "2/3", 0.5], ["Ge", "2e", 0, 0, 0.3464]], "relaxed_in": "r²SCAN", "starting_structure": "a guess, made by putting other elements into another crystal's structure, and relaxing or resizing it with learned potentials"}, "values": {"magnetic_order": "antiferromagnetic", "kind_of_order_is_decided_in_this_method": true, "net_moment_μB_per_formula_unit": 0.0, "site_moments_μB": {"Fe": [2.56, -2.56], "Ge3": [0.04, -0.04]}, "list_of_orders": [{"order": "the ground state's order (spins opposed in none of the Fe–Fe pairs at 2.56 Å and all at 4.11 Å)", "energy_meV_per_magnetic_atom": -15.0}, {"order": "spins opposed in none of the Fe–Fe pairs at 2.56 Å and half at 4.11 Å", "energy_meV_per_magnetic_atom": -8.6}, {"order": "parallel spins", "energy_meV_per_magnetic_atom": 0}, {"order": "spins opposed in 1/3 of the Fe–Fe pairs at 2.56 Å and 2/3 at 4.11 Å", "energy_meV_per_magnetic_atom": 111}]}, "ground_state": {"method": "r²SCAN", "program": "dft", "energy_above_hull_meV_per_atom": 4}, "notes_on_the_results": {"notes": ["By their coarse meshes of k-points, the list's energies can be several meV off.", "Spins are parallel out to 2.56 Å, and opposed in all of the Fe–Fe pairs at 4.07 Å and in all at 4.09 Å. The spins form alternating (001) layers, 4.1 Å apart.", "This is the lowest state found from 14 collinear starts. The list's distances and energies, per Fe, are from rougher runs with fewer k-points, on the structure relaxed from parallel spins. With the two compared states relaxed and with the full k-points, this state lies 19.3 meV per Fe below parallel spins. The list leaves out further states, from +5.1 up."]}}